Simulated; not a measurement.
{"formula": "Mo2Fe5AlB2", "space_group": "P4/mbm", "property": "Bader charges", "method": {"name": "r²SCAN, with Bader's analysis of the density", "program": "our DFT code", "known_error": "In our tests on over 100 crystals, our DFT code's and VASP's mean charges of an element differed by 0.01 e in the median, and by about 0.3 e at most, in perchlorates, where our DFT code's match a calculation with all the electrons."}, "notes": ["Sites are numbered by element in the order of the structure's list, and are given only where an element's atoms differ by 0.05 e or more.", "A Bader charge is not an oxidation state: in a salt it's usually smaller, and in an alloy it also counts how the atoms share the space.", "Our own script averages the atoms' charges, and gives any maximum of the density on a bond between two like atoms of a non-metal or metalloid to those atoms.", "Electrons between the atoms, as in an electride, count as an atom's unless the density has a maximum there.", "The remaining notes are on the crystal's structure and ground state.", "r²SCAN puts the magnetic metals Cr, Fe and Co too low in energy beside many of their compounds, so one that has been made can seem unstable, most of all where that element is among its competing phases.", "r²SCAN can give a metal moments that are too large, or that the real one lacks, and can choose the wrong order."], "caution": "The crystal's structure or ground state is in some doubt; see the notes after the results.", "values": {"mean_charges_e": {"Mo": 0.71, "Fe": -0.41, "Al": 1.89, "B": -0.63}, "charges_of_unlike_sites_e": {"Fe1": 0.01, "Fe2": -0.52}, "mean_basin_volumes_Å3": {"Mo": 13.3, "Fe": 11.7, "Al": 5.3, "B": 7.6}}, "structure": {"cell": {"a": 8.676, "c": 2.811}, "sites": [["Mo", "4g", 0.1782, 0.6782, 0], ["Fe", "2c", 0, 0.5, 0.5], ["Fe", "8j", 0.0661, 0.2189, 0.5], ["Al", "2a", 0, 0, 0], ["B", "4g", 0.3777, 0.8777, 0]], "relaxed_in": "r²SCAN", "starting_structure": "a calculated one from the Alexandria database"}, "ground_state": {"method": "r²SCAN", "program": "our DFT code", "energy_above_hull_meV_per_atom": 190, "magnetic_order": "antiferromagnetic"}, "notes_on_the_results": {"notes": ["The remaining notes are on the crystal's structure and ground state.", "Against the structure on which the magnetic orders were first compared, the lowest one's relaxation strains the crystal by up to 1.4%."]}, "run_times": {"this_property": ["Our DFT code, r²SCAN single point with Bader charges (40 atoms, 250 k-points, spin-polarised): 3.0 min on 16 vCPUs (AMD EPYC)."]}}